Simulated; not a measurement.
{"formula": "SrNiIn", "space_group": "Pnma", "property": "optical response and colour of a metal", "method": {"name": "r²SCAN", "program": "dft", "known_error": "In our tests on 21 metals, its reflectance near 633 nm missed the measured one by 4 percentage points in the median, but by 19 to 28 in copper, TiN and AuAl₂, and in an earlier test by 38 in VN."}, "notes": ["The spectrum is that of independent particles, without local fields or spin–orbit coupling. The free electrons' damping isn't calculated, but taken as 0.1 eV. The transitions between bands are smeared by 0.1 eV, and their lifetimes, which would smooth peaks and dips, are left out.", "A reflectance is a flat surface's at normal incidence, and the colour is that of its mirror reflection in daylight. They and ε are means over polarisations. The film is free-standing and has that mean ε, and the sunlight is AM1.5G. The sphere is far smaller than the wavelength, and a value for a range is a mean over photon energy. The dip is the lowest clear local minimum from 390 to 750 nm, and its place is only rough.", "The lowest plasmon is taken as the first energy at which ε₁ rises through zero with an ε₂ under 2, or under 5 if that zero is sharp. The strongest peak of energy loss can lie far higher. Over 8 eV ε₁ often grazes zero, so the plasmon can be many eV wide, and another zero could have counted. Its energy hasn't been tested against measurement."], "structure": {"cell": {"a": 7.524, "b": 4.435, "c": 8.357}, "sites": [["Sr", "4c", 0.0309, 0.25, 0.1776], ["Ni", "4c", 0.2892, 0.25, 0.8792], ["In", "4c", 0.1457, 0.25, 0.5624]], "relaxed_in": "r²SCAN", "starting_structure": "a calculated one from the Alexandria database"}, "values": {"unscreened_plasma_energy_of_free_electrons_eV": 3.37, "least_unscreened_plasma_energy_over_polarisations_eV": 2.56, "polarisation_of_plasmon_and_onset": "along b", "lowest_plasmon_eV": 11.57, "interband_onset_eV": null, "reflectance_percent": {"450 nm": 53, "550 nm": 57, "633 nm": 54, "650 nm": 55}, "permittivity_at_633_nm": {"ε1": -2.3, "ε2": 14}, "dip_in_reflectance": {"wavelength_nm": 410, "reflectance_percent": 44}, "interband_ε2": {"0.5 eV": 62, "0.75 eV": 37, "1 eV": 31, "1.25 eV": 27, "1.5 eV": 20, "2 eV": 14, "3 eV": 8.2, "5 eV": 3.5}, "plasmonic_quality_−ε1/ε2_at_633_nm": 0.16, "colour_CIELAB": {"L*": 80, "a*": -3, "b*": 4, "C*": 5}, "sunlight_absorbed_by_an_opaque_piece_percent": 40, "daylight_through_a_10_nm_film_percent": 29, "width_of_hyperbolic_range_eV": 0.0, "absorption_of_a_small_sphere_in_water_um2_per_um3": {"400 to 700 nm": 24, "700 to 1350 nm": 6.2}, "mean_interband_ε2_from_800_to_2500_nm": 33}, "ground_state": {"method": "r²SCAN", "program": "dft", "energy_above_hull_meV_per_atom": 123, "magnetic_order": "none"}, "notes_on_the_results": {"notes": ["The free electrons' plasma energy is 3.37 eV (3.0 along a, 4.3 along b and 2.6 along c). The plasmon is given for light polarised along b, where the crystal conducts best. With the transitions between bands, the lowest plasmon lies at 11.57 eV, where that polarisation's ε₁ rises through zero and ε₂, with the free electrons' part, is 0.62.", "Up to 8 eV, the mean ε₂ of the transitions between bands has a local peak of 4.6 at 5.5 eV. For light polarised along b, the ε₂ of the transitions between bands is already over 1 at 0.3 eV, the lowest energy that is looked at, so no onset is given. A clear window, in which it stays under 1 just above the plasmon, is looked for only where the plasmon lies under 5 eV.", "At 633 nm, by axis, ε is −5.0 + 14i along a, −7.9 + 13i along b and 6.0 + 16i along c. Depending on the polarisation, it reflects 56% along a, 62% along b and 45% along c, a contrast of 17 points.", "Between 0.5 and 5 eV, a small sphere of it in water absorbs with its most prominent peak at 4.72 eV, where its cross-section for each volume is 115 μm² per μm³ and ε is −2.5 + 3.0i for the polarisation that absorbs most. The sphere's plasmon needs ε₁ near −3.5 and a small ε₂.", "From 1.74 eV to 2.18 eV, ε₁ is negative for one polarisation and positive for another, and that is the widest of several such stretches. But to count as hyperbolic it has to be larger in size than ε₂ in both, and no such range is 0.05 eV wide. Within that stretch it comes nearest at 2.00 eV, where ε is −4.5 + 14i along a, −7.4 + 13i along b and 6.7 + 17i along c.", "The remaining notes are on the crystal's structure and ground state.", "Another structure of this formula, one from Alexandria in space group C2/m, lies 79 meV per atom below the crystal."]}, "run_times": {"this_property": ["r²SCAN single point with independent-particle optics (12 atoms, 224 k-points, 112-point k-mesh for the optics, 203 bands, k·p interpolation between the k-points): 4.9 min on 4 vCPUs (Intel Xeon)."]}}